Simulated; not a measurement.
{"property": "core-level binding energies and their shifts (XPS)", "surface": "bare Ru(0001)", "species": "What this step leaves on the surface.", "step": "Dissociative adsorption, on bare Ru(0001): TaCl₅ dissociates at its bond to Cl", "equation": "TaCl₅ → TaCl₄* + Cl*", "notation": "A star marks what is bound to the surface.", "molecules": ["TaCl₅, tantalum pentachloride"], "structure_from": "r²SCAN+rVV10 in our DFT code relaxed it, after a search with a learned potential. In that functional the step's energy is -4.80 eV, where a negative one is downhill. That doesn't show that the step occurs, and the product may have lower forms.", "series": ["Core levels after a step on several surfaces: TaCl₅ dissociates at its bond to Cl, changing the surface", "Core levels after a step on bare Ru(0001): MCl₅ dissociates at its bond to Cl, changing the central atom M", "Core levels after a step on bare Ru(0001): TaL₅ dissociates at its bond to L, changing the ligand L"], "slab": "The slab was cut from the bulk crystal, with 4 atomic layers. The lowest 2 are held at the bulk's places. Here its cell has 64 Ru, Ta and 5 Cl in all, on 1.01 nm², which makes 0.99 of the added species per nm².", "definition": "A binding energy is the energy that takes one electron out of that atom's core shell, with the other electrons relaxed and the nuclei held, as in the main line of an X-ray photoelectron spectrum (XPS). It counts from the Fermi level. For a shift from a gas, the clean face's work function is added. A shift is this line less the other, so that a positive one is a higher binding energy. Its initial-state part is the change in the depth of the shell's Kohn–Sham level without a hole, and its final-state part is the rest, which is negative where the hole is better screened. Satellites, multiplets and vibrations are left out.", "method": "Plane-wave PAW DFT in VASP 6.6.1, in r²SCAN, RPBE and PBEsol, all on that one structure, with a cutoff of 450 eV, real-space projectors, Gaussian smearing of 0.15 eV, a shifted 3×3 mesh, and the Coulomb kernel cut off across the vacuum. The PAW files are Ru, Ta_pv and Cl_GW. Each energy is the difference of two self-consistent total energies, with and without the hole (ΔSCF). The hole is spherical and has no spin, and the rest of the core is frozen. The runs have no spin. The electron goes to the Fermi level. Our own classical correction, for a charge and its mirror image with the calculated dipole, takes out the repulsion of the hole's periodic images. Charges are Bader's, from critic2, and count the hole's own. They're only a rough guide to a shift, since a hole makes its atom's basin swell, and the border between two atoms of one element moves easily. So a species' gain of Bader electrons overstates what the hole draws from the slab, most of all where its atom is bonded to the surface. A bond here is a distance within about 0.4 Å of the sum of two covalent radii.", "scale": "The calculation gives only differences, so each functional is made to match one measured line of each element, which no shift depends on: Ta 4f7/2 at 21.6 eV from the Fermi level in tantalum (as given by the X-Ray Data Booklet); Cl 2p3/2 at 207.39 eV in HCl gas (as given by Beach, 1985); Ru 3d5/2 at 280 eV from the Fermi level in ruthenium (as given by the X-Ray Data Booklet).", "known_errors": "Our lab check was on faces of metals, clean and with atoms or small molecules. r²SCAN missed 19 measured shifts of the substrate's own top atoms by 0.07 eV on average, or 20% of their mean size (RPBE by 0.06 eV and PBEsol by 0.06 eV), and by 0.1 at most, and had the right sign in 15 of the 15 of 0.2 eV or more. It missed 34 binding energies by 0.20 eV on average, or 0.05% (RPBE by 0.26 eV and PBEsol by 0.27 eV), and by 0.7 at most. In a change of those from one species or surface to another it missed by 0.29 eV, or 23% of the changes' mean size. That met our own marks. It had no case like this one, with such a species on this sort of substrate, so these values' errors may be larger. A transition metal's own line in a compound is less sure: r²SCAN missed 6 measured shifts of Ti, Cr, Fe and Co between gases by 0.45 eV on average, or 18% (HSE06 by 0.30 eV). The scale of Ta is set in a metallic crystal, and carries over to other materials less well. On such scales r²SCAN's binding energies of gases were off from measurements by -0.1 to +0.1 eV for Sn, -1.2 to -0.3 eV for Ti, -1.1 to -0.3 eV for Cr, +0.3 to +0.4 eV for Fe and +0.2 to +0.9 eV for Co (at most 0.3%), and no other element was tested. A distance between such a line and another element's has that error too, and shifts between like compounds should be surer. On the molecules by which we chose the PAW files, r²SCAN's shifts differed on average from those of all-electron PySCF, whose whole core relaxes, by 0.19 eV for Ta (6%; 3 molecules; 0.07 eV in the final-state part alone), 0.09 eV for Cl (3%; 7 molecules; 0.03 eV in the final-state part alone) and 0.34 eV for Ru (5%; 3 molecules; 0.07 eV in the final-state part alone). In tests on Al, Cu or Ru, a line moved by 0.02 eV on average and 0.07 at most with the holes twice as far apart, at the same coverage (6 holes, in PBEsol); by 0.01 eV on average and 0.02 at most with a finer k-mesh (6 holes, in PBEsol); by 0.04 eV on average and 0.14 at most with a cutoff of 600 eV and exact projectors (6 holes, in r²SCAN). At the top of a tall species the holes' distance moved one by 0.11 eV. No thicker slab of a metal was tested. No shift of a surface species from a free molecule was checked against measurements, and such a one also has the error of the face's vacuum level. The lines are for this coverage, and include the field of the species in the other cells. In three PBEsol tests outside metals, a quarter of the coverage moved a line by 0.14 to 0.37 eV, or 14 to 27% of the species' change to the vacuum level. A line also depends on its structure: bonds 0.02 Å shorter moved one molecule's Hf 4f by 0.22 eV.", "substrate": {"about": "Its own lines are of a hole in a supercell of 96 atoms of the bulk crystal, at the slab's calculated lattice. The scales' crystals have lattices of their own, so even a pure metal's line can differ a little from the one that sets its scale.", "binding_energy_eV": {"Ru 3d5/2": {"r²SCAN": 279.99, "RPBE": 280.0, "PBEsol": 279.99}}, "clean_face's_work_function_eV": {"r²SCAN": 5.05, "RPBE": 4.87, "PBEsol": 5.17}, "work_function_with_the_species_in_r²SCAN_eV": 5.02}, "lines": [{"line": "Ta 4f7/2", "atom": "Ta1", "which_is": "Ta in Cl4Ta, bonded to 4 Cl, and to 2 Ru of the surface", "atoms_like_it_with_itself": 1, "bond_lengths_ang": {"Cl": [2.3, 2.43, 2.44, 2.45], "surface Ru": [2.38, 2.95]}, "height_over_the_clean_face's_outermost_heavy_atom_ang": 2.2, "binding_energy_eV": {"r²SCAN": 24.17, "RPBE": 23.93, "PBEsol": 23.87}, "shifts": [{"from": "free TaCl5's Ta bonded to 5 Cl", "eV": {"r²SCAN": -4.63, "RPBE": -4.5, "PBEsol": -4.2}, "initial-state_part_in_r²SCAN_eV": -1.56, "final-state_part_in_r²SCAN_eV": -3.07}], "in_r²SCAN": {"bader_charge_without_and_with_the_hole_e": [1.91, 1.42], "species'_gain_of_bader_electrons_with_the_hole": 1.26, "correction_for_the_hole's_images_already_included_eV": 0.0}}, {"line": "Cl 2p3/2", "atom": "Cl2", "which_is": "Cl, bonded to 3 Ru of the surface", "atoms_like_it_with_itself": 1, "bond_lengths_ang": {"surface Ru": [2.46, 2.48, 2.49]}, "height_over_the_clean_face's_outermost_heavy_atom_ang": 1.9, "binding_energy_eV": {"r²SCAN": 198.83, "RPBE": 198.9, "PBEsol": 198.97}, "shifts": [{"from": "free TaCl5's Cl bonded to Ta (the mean of 5 such atoms, at 205.97 eV in r²SCAN, which lie from 205.54 to 206.26)", "eV": {"r²SCAN": -2.09, "RPBE": -2.09, "PBEsol": -1.82}, "initial-state_part_in_r²SCAN_eV": 0.63, "final-state_part_in_r²SCAN_eV": -2.72}], "in_r²SCAN": {"bader_charge_without_and_with_the_hole_e": [-0.46, -0.02], "species'_gain_of_bader_electrons_with_the_hole": 0.64, "correction_for_the_hole's_images_already_included_eV": 0.0}}, {"line": "Cl 2p3/2", "atom": "Cl3", "which_is": "Cl in Cl4Ta, bonded to Ta, and to Ru of the surface", "atoms_like_it_with_itself": 3, "bond_lengths_ang": {"Ta": [2.44], "surface Ru": [2.47]}, "height_over_the_clean_face's_outermost_heavy_atom_ang": 2.5, "binding_energy_eV": {"r²SCAN": 198.83, "RPBE": 198.86, "PBEsol": 198.88}, "shifts": [{"from": "free TaCl5's Cl bonded to Ta (the mean of 5 such atoms, at 205.97 eV in r²SCAN, which lie from 205.54 to 206.26)", "eV": {"r²SCAN": -2.09, "RPBE": -2.14, "PBEsol": -1.91}, "initial-state_part_in_r²SCAN_eV": 0.29, "final-state_part_in_r²SCAN_eV": -2.38}], "in_r²SCAN": {"bader_charge_without_and_with_the_hole_e": [-0.55, -0.03], "species'_gain_of_bader_electrons_with_the_hole": 0.68, "range_of_the_like_atoms'_initial-state_shifts_from_this_one_eV": [0.0, 0.13], "correction_for_the_hole's_images_already_included_eV": -0.01}}, {"line": "Cl 2p3/2", "atom": "Cl4", "which_is": "Cl in Cl4Ta, bonded to Ta", "atoms_like_it_with_itself": 1, "bond_lengths_ang": {"Ta": [2.3]}, "height_over_the_clean_face's_outermost_heavy_atom_ang": 3.6, "binding_energy_eV": {"r²SCAN": 198.49, "RPBE": 198.52, "PBEsol": 198.49}, "shifts": [{"from": "free TaCl5's Cl bonded to Ta (the mean of 5 such atoms, at 205.97 eV in r²SCAN, which lie from 205.54 to 206.26)", "eV": {"r²SCAN": -2.43, "RPBE": -2.47, "PBEsol": -2.3}, "initial-state_part_in_r²SCAN_eV": -0.41, "final-state_part_in_r²SCAN_eV": -2.02}], "in_r²SCAN": {"bader_charge_without_and_with_the_hole_e": [-0.56, 0.03], "species'_gain_of_bader_electrons_with_the_hole": 0.76, "correction_for_the_hole's_images_already_included_eV": -0.06}}, {"line": "Ru 3d5/2", "atom": "Ru5", "which_is": "surface Ru bonded to 9 Ru, and to Cl and Ta of the species", "atoms_like_it_with_itself": 1, "bond_lengths_ang": {"Ru": "2.59 to 2.82", "species Cl": [2.43], "species Ta": [2.95]}, "height_over_the_clean_face's_outermost_heavy_atom_ang": 0.0, "binding_energy_eV": {"r²SCAN": 279.74, "RPBE": 279.76, "PBEsol": 279.78}, "shifts": [{"from": "the substrate's own line", "eV": {"r²SCAN": -0.26, "RPBE": -0.24, "PBEsol": -0.21}, "initial-state_part_in_r²SCAN_eV": -0.21, "final-state_part_in_r²SCAN_eV": -0.05}], "in_r²SCAN": {"bader_charge_without_and_with_the_hole_e": [0.02, -0.26], "correction_for_the_hole's_images_already_included_eV": 0.0}}, {"line": "Ru 3d5/2", "atom": "Ru6", "which_is": "surface Ru bonded to 9 Ru, and to Cl of the species", "atoms_like_it_with_itself": 5, "bond_lengths_ang": {"Ru": "2.57 to 2.73", "species Cl": [2.49]}, "height_over_the_clean_face's_outermost_heavy_atom_ang": 0.0, "binding_energy_eV": {"r²SCAN": 279.73, "RPBE": 279.75, "PBEsol": 279.77}, "shifts": [{"from": "the substrate's own line", "eV": {"r²SCAN": -0.26, "RPBE": -0.25, "PBEsol": -0.22}, "initial-state_part_in_r²SCAN_eV": -0.21, "final-state_part_in_r²SCAN_eV": -0.05}], "in_r²SCAN": {"bader_charge_without_and_with_the_hole_e": [0.09, -0.2], "range_of_the_like_atoms'_initial-state_shifts_from_this_one_eV": [-0.02, 0.04], "correction_for_the_hole's_images_already_included_eV": 0.0}}, {"line": "Ru 3d5/2", "atom": "Ru7", "which_is": "surface Ru bonded to 9 Ru, and to Ta of the species", "atoms_like_it_with_itself": 1, "bond_lengths_ang": {"Ru": "2.60 to 2.82", "species Ta": [2.38]}, "height_over_the_clean_face's_outermost_heavy_atom_ang": 0.0, "binding_energy_eV": {"r²SCAN": 279.73, "RPBE": 279.72, "PBEsol": 279.71}, "shifts": [{"from": "the substrate's own line", "eV": {"r²SCAN": -0.27, "RPBE": -0.27, "PBEsol": -0.29}, "initial-state_part_in_r²SCAN_eV": -0.41, "final-state_part_in_r²SCAN_eV": 0.14}], "in_r²SCAN": {"bader_charge_without_and_with_the_hole_e": [-0.33, -0.59], "correction_for_the_hole's_images_already_included_eV": 0.0}}], "agreement_of_the_functionals": {"shifts_whose_sign_they_agree_on": 7, "shifts_whose_sign_they_disagree_on": 0, "their_mean_span": "0.17 eV, or 10% of the shifts' mean size"}, "clean_face's_top_atoms'_binding_energies_in_r²SCAN_eV": ["Ru bonded to 9 Ru, 0.0 Å deep: 279.65", "Ru bonded to 12 Ru, 2.0 Å deep: 280.16"], "structure": {"about": "In Å, with z along the outward normal. The atoms with lines are numbered, and the rest of the species and the slab's nearest atoms follow.", "cell_ang": [[10.788, 0.0, 0.0], [-5.394, 9.343, 0.0], [0.0, 0.0, 20.0]], "atoms": ["Ta1 0.00 0.00 0.00", "Cl2 3.30 3.93 -0.31", "Cl3 0.25 -2.41 0.27", "Cl4 -1.81 -0.02 1.41", "Ru5 1.97 0.01 -2.19", "Ru6 1.92 4.71 -2.24", "Ru7 -0.85 0.02 -2.22", "Cl 0.22 2.41 0.28", "Cl 2.44 0.00 0.20", "Ru 4.61 4.68 -2.25", "Ru 0.56 -2.33 -2.18", "Ru 0.53 2.39 -2.18", "Ru 3.28 2.38 -2.24", "Ru 3.25 5.49 -4.29", "Ru 1.90 3.14 -4.28", "Ru 0.55 5.48 -4.29", "Ru 1.89 -1.52 -4.27", "Ru 3.26 0.81 -4.29", "Ru -0.79 -1.54 -4.31", "Ru -2.15 0.82 -4.34", "Ru 0.56 0.81 -4.29", "Ru -3.48 0.03 -2.24", "Ru -2.17 -2.27 -2.25", "Ru 4.64 0.03 -2.26", "Ru -2.17 2.37 -2.25", "Ru 3.28 -2.33 -2.25", "Ru 0.55 7.05 -2.24", "Ru -0.81 4.72 -2.25"]}, "run_times": ["the ground state of a slab in VASP, in PBEsol and then RPBE and then r²SCAN (70 atoms): 1,786 s on 16 vCPUs (AMD EPYC).", "a core hole of a slab in VASP, in PBEsol and then RPBE and then r²SCAN, 7 runs (70 atoms): 1,318 to 2,212 s each on 16 vCPUs (AMD EPYC, Intel Xeon)."]}